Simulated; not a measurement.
{"formula": "SrIrP", "space_group": "P2_13", "property": "electron–phonon coupling and superconductivity", "method": {"name": "Harmonic phonons and their coupling to the electrons by linear response in r²SCAN, without spin–orbit coupling, and then the isotropic Eliashberg equations, with an assumed μ* of 0.13, the conventional value (arXiv:cond-mat/9604124), which we take at the phonons' root mean square energy", "program": "dft", "known_error": "In our tests on 39 superconductors it gave 0.3 to 5.5 times the measured transition temperature, and typically 1.3 times, on 20 its λ was typically 1.5 times the value inferred from experiment, and a few metals that hardly superconduct, or don't, got transitions of up to 12 K."}, "notes": ["The mesh of phonons stands for a supercell 13 Å wide. The electrons' smearing of 0.4 eV, with which the phonons were calculated, can hide a weak charge-density wave. For the sums over the Fermi surface, the phonons and their coupling were interpolated onto a much denser mesh.", "Spin–orbit coupling is left out, which may matter with Ir.", "A transition temperature of zero means that none was found down to 0.1 K."], "caution": "Some of these results are doubtful; see the notes after them.", "values": {"electron_phonon_coupling_lambda": 0.25, "lambda_by_the_element_that_moves": {"Sr": 0.06, "Ir": 0.08, "P": 0.11}, "three_lowest_branches_share_of_lambda_percent": 15, "most_strongly_coupled_share_of_the_zone_that_gives_half_of_lambda_percent": 41, "superconducting_temperature_K": 0.0, "superconducting_temperature_at_other_mu_star_K": {"0.10": 0, "0.16": 0}, "superconducting_temperature_anisotropic_K": 0.0, "sommerfeld_coefficient_with_phonon_enhancement_mJ_per_K2_per_mol_of_formula_units": 1.8, "states_of_both_spins_at_fermi_level_per_eV_per_atom": 0.21, "plasma_energy_eV": 2.6, "root_mean_square_fermi_speed_1e6_m_per_s": 0.51, "coupling_weighted_logarithmic_mean_phonon_energy_meV": 18, "coupling_weighted_root_mean_square_phonon_energy_meV": 26, "lambda_times_mean_square_phonon_energy_meV2": 170, "phonon_energy_below_which_half_of_lambda_lies_meV": 17, "highest_phonon_energy_meV": 52}, "structure": {"cell": {"a": 6.341}, "sites": [["Sr", "4a", 0.1211, 0.1211, 0.1211], ["Ir", "4a", 0.4082, 0.4082, 0.4082], ["P", "4a", 0.84, 0.84, 0.84]], "relaxed_in": "r²SCAN", "starting_structure": "a calculated one from the Materials Project"}, "ground_state": {"method": "r²SCAN", "program": "dft", "energy_above_hull_meV_per_atom": 0, "magnetic_order": "none"}, "notes_on_the_results": {"notes": ["With an eighth of the points on the mesh for the Fermi surface, λ comes out 1% lower. The full mesh's density of states is within 3% of the converged one. The phonons' own mesh wasn't refined."]}, "run_times": {"this_property": ["r²SCAN single point, 2 runs (12 atoms): 8 s (54 k-points) and 22 s (432 k-points) on 4 vCPUs (AMD EPYC).", "r²SCAN relaxation (12 atoms, 250 k-points, 2 steps): 9 s on 16 vCPUs (AMD EPYC).", "r²SCAN DFPT electron–phonon coupling with its ground state, Boltzmann resistivity and Eliashberg equations (12 atoms, 6×6×6 k-mesh, 2×2×2 q-mesh, 14×14×14 fine k- and q-mesh): 6.8 min on 60 vCPUs (Intel Xeon).", "Together these used 6.8 vCPU-hours."]}}